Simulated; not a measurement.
{"formula": "Ba3Au4Sb4", "space_group": "Immm", "property": "orbital make-up of the electronic states", "method": {"name": "r²SCAN+rVV10, with Löwdin's projections of the states", "program": "our DFT code", "known_error": "In our tests on 61 crystals, our DFT code and VASP agreed within 0.05 eV on a centre and 1 point on a share nine times in ten, but another choice of orbitals often changes a share by 10 to 60% of itself, and typically moves a centre by 0.1 eV, or by 0.3 for an early metal's d and 0.7 for a metal's p."}, "notes": ["Our DFT code projects the states on free atoms' orbitals, made orthogonal by Löwdin's method, and our own script averages over energy, so counts and shares are approximate.", "A shell's centre is the mean energy of the middle 80% of its filled states, over all its element's atoms, and its marks are the means around their 10% and 90% points. Its count includes its share of the bonds, so a formally empty shell has one too.", "Energies are from the Fermi level, and states are counted down to −12 eV, or −17 for Ba 5p, Sb 5s and Sb 5p. A shell may have gaps between its marks, so its centre is a mean and needn't be a level. Weight in a distant band can pull a mark far out, and the centre too.", "Densities of states are of both spins, and are converged to about 5%, except beside narrow peaks and in dips. Those at the Fermi level are averaged over about 0.1 eV, so beside a steep edge they take in its tail.", "The rest of the states lies in shells that aren't named, such as most elements' outer s, or in no orbital, as between the atoms. Most metals' empty p shells aren't projected on, so their neighbours' counts and shares take in part of that weight.", "The empty d shell of Ba is projected on for the shares, and not for the counts.", "The d shell of Ba is wide enough to take in part of the neighbours' states, so its weight at the Fermi level can be too high.", "These states are calculated without spin–orbit coupling, which would split Au 5d, Ba 5p and Sb 5p."], "values": {"filled_shells": {"Ba 5p": {"electrons_per_atom": 6.0, "centre_eV": -13.77, "lower_mark_eV": -13.9, "upper_mark_eV": -13.4}, "Au 5d": {"electrons_per_atom": 9.7, "centre_eV": -4.68, "lower_mark_eV": -5.7, "upper_mark_eV": -3.2}, "Sb 5s": {"electrons_per_atom": 1.8, "centre_eV": -9.25, "lower_mark_eV": -11.3, "upper_mark_eV": -3.3}, "Sb 5p": {"electrons_per_atom": 4.0, "centre_eV": -2.83, "lower_mark_eV": -6.3, "upper_mark_eV": -0.6}}, "states_at_the_fermi_level_per_eV_per_atom": 0.3, "mean_states_per_eV_per_atom_in_ranges_from_the_fermi_level": {"−1.5 to 0 eV": 0.51, "−0.3 to 0 eV": 0.34, "0 to 0.3 eV": 0.26, "0 to 1.5 eV": 0.31}, "shares_at_the_fermi_level_percent": {"Sb 5p": 50, "Ba 5d": 19, "Au 5d": 12, "Sb 5s": 4, "the rest": 14}, "states_at_the_fermi_level_per_eV_per_atom_of_its_element": {"Ba 5d": 0.22, "Au 5d": 0.099, "Sb 5s": 0.035, "Sb 5p": 0.42}}, "structure": {"cell": {"a": 4.758, "b": 4.777, "c": 28.05}, "sites": [["Ba", "2a", 0, 0, 0], ["Ba", "4j", 0.5, 0, 0.146], ["Au", "4i", 0, 0, 0.4515], ["Au", "4j", 0.5, 0, 0.3055], ["Sb", "4i", 0, 0, 0.2498], ["Sb", "4j", 0.5, 0, 0.4024]], "relaxed_in": "r²SCAN+rVV10", "starting_structure": "a calculated one from the Alexandria database"}, "ground_state": {"method": "r²SCAN+rVV10", "program": "our DFT code", "energy_above_hull_meV_per_atom": 70, "magnetic_order": "none"}, "notes_on_the_results": {"notes": ["Within 1.5 eV of the Fermi level the density of states, per eV and atom and averaged over about 0.1 eV, is highest (0.61) at −0.95 eV. Within 1.5 eV of the Fermi level it is lowest (0.22) at +0.30 eV.", "The remaining notes are on the crystal's structure and ground state.", "Another structure of this formula, one from Alexandria in space group C2/m, lies 27 meV per atom below the crystal."]}, "run_times": {"this_property": ["Our DFT code, r²SCAN+rVV10 single point with density of states, 2 runs (11 atoms, 8×8×8 k-mesh, 14×14×14 k-mesh for the density of states): 3.4 to 4.1 min each on 16 vCPUs (Intel Xeon).", "Of these, the runs added for the analysis of the shells (methods run: r²SCAN+rVV10) used 55 vCPU-minutes.", "Of these, the runs added for the analysis of the Fermi level (methods run: r²SCAN+rVV10) used 66 vCPU-minutes.", "A calculation may also rest on runs that weren't added for it."]}}